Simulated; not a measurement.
{"formula": "Ti2Se3", "space_group": "R-3", "property": "surface energy and work function", "of": {"face": "(2 -1 -1 3)", "terminations": ["Ti, with 3 Se at 1.17 Å beneath it as cut", "3 Se, with 3 Ti at 0.22 Å beneath it as cut"]}, "method": {"name": "r²SCAN on a slab", "program": "dft"}, "notes": ["The cut breaks 12.2 Ti–Se (2.57 to 2.62 Å) and 1.4 Ti–Ti (2.92 Å) bonds per nm², for the two new faces together.", "The slab's two sides differ, so its energy and stress are their means, and any pair of numbers is in the order of the terminations.", "The slab is bare and stoichiometric. A learned potential (PET-OMat) chose its cut and starting positions, from which r²SCAN relaxed it, with its middle held.", "The remaining notes are on the crystal's structure and ground state.", "Without a U, r²SCAN can turn an insulating sulfide or selenide with moments into a metal, as r²SCAN did GaV₄S₈ in our tests, though most such metals had no gap in HSE06 either.", "r²SCAN can give a metal moments that are too large, or that the real one lacks, and can choose the wrong order."], "caution": "Some of these results are doubtful; see the notes after them.", "values": {"mean_surface_energy_J_per_m2": null, "work_function_eV": null}, "structure": {"cell": {"a": 6.298, "c": 17.931}, "sites": [["Ti", "3a", 0, 0, 0], ["Ti", "3b", 0, 0, 0.5], ["Ti", "6c", 0, 0, 0.163], ["Se", "18f", 0.0007, 0.3375, 0.9181]], "relaxed_in": "r²SCAN", "starting_structure": "a calculated one from the Alexandria database", "slab": {"atoms": 40, "thickness_A": 11.1, "surface_cell": {"a": 7.0, "b": 10.91, "gamma": 74.9}}}, "ground_state": {"method": "r²SCAN", "program": "dft", "energy_above_hull_meV_per_atom": 3, "magnetic_order": "ferromagnetic", "kind_of_order_is_decided_in_this_method": false}, "notes_on_the_results": {"notes": ["The slab, or the cell that it's set against, may not have kept the crystal's state of spins and orbitals. So its figures are unreliable, and none is given as a value.", "The remaining notes are on the crystal's structure and ground state.", "The magnetic order is undecided, since the lowest states are too close to rank with confidence."], "on_the_method": {"known_error": "None applies, since it gives no value."}}, "run_times": {"this_property": ["The learned potential PET-OMat, first guess at the structure, which DFT may not use (10 atoms): 8 s on 4 vCPUs (Intel Xeon).", "The learned potential PET-OMat, screening and relaxations of candidate slabs, 3 runs (at most 96 atoms): from 57 s (1 face) to 5.3 min (14 faces) on 16 vCPUs (AMD EPYC), summing to 7.5 min.", "r²SCAN relaxation in a fixed cell, 5 runs (spin-polarised, cell with vacuum): from 72 s (20 atoms, 36 k-points, 5 steps) to 16 min (60 atoms, 18 k-points, 9 steps) on 16 vCPUs, summing to 52 min.", "r²SCAN single point, 10 runs (spin-polarised): from 25 s (20 atoms, 81 k-points, cell with vacuum) to 5.7 min (20 atoms, 480 k-points) on 16 vCPUs, summing to 34 min.", "Together these used 25 vCPU-hours.", "These runs were for 5 cuts of its faces together."]}}